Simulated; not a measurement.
{"formula": "Y6Ge3SeS2", "space_group": "C2/m", "property": "relaxed structure and formation energy", "method": {"name": "r²SCAN", "program": "dft", "known_error": "On compounds other than oxides and halides in our tests, it missed measured formation enthalpies by 0.06 eV per atom and volumes by 1.6% on average. Its competing phases and elements may have used any of our builds. Put on one zero, their energies agreed within 0.13 meV per atom in nine of ten, but about one magnetic run in fifty ended in another state."}, "notes": ["A learned potential took the relaxation's first steps, and DFT finished it. No distortion of lower symmetry was looked for, except any that an order of spins or orbitals brings, so the crystal may be unstable against one.", "The hull is built from a list of measured and predicted phases of these elements, in the same method. Most of those were relaxed by a learned potential and then loosely by DFT, which in a few left the potential's cell as it was.", "In our tests the cohesive energies of 22 transition metals missed by 0.4 eV per atom on average, and a compound carries its elements' errors in proportion.", "The states at the Fermi level are averaged over about 0.1 eV.", "A label such as Y1 counts that element's sites, in the structure's order.", "The formation energy is relative to hcp Y (ferromagnetic in r²SCAN, unlike the real metal; the moments lower that metal by about 40 meV per Y atom), diamond Ge, trigonal Se and orthorhombic S₈.", "Our list of phases has no other structure of this formula, so none was compared."], "structure": {"cell": {"a": 17.829, "b": 4.079, "c": 8.185, "beta": 103.49}, "sites": [["Y", "4i", 0.1659, 0, 0.0858], ["Y", "4i", 0.1703, 0, 0.5819], ["Y", "4i", 0.5005, 0, 0.2414], ["Ge", "2a", 0, 0, 0], ["Ge", "4i", 0.334, 0, 0.6677], ["Se", "2c", 0, 0, 0.5], ["S", "4i", 0.3327, 0, 0.1659]], "relaxed_in": "r²SCAN", "before_relaxation": {"source": "a calculated one from the Alexandria database", "space_group": "C2/m", "cell": {"a": 17.829, "b": 4.086, "c": 8.189, "beta": 103.72}, "sites": [["Y", "4i", 0.1666, 0, 0.0844], ["Y", "4i", 0.1698, 0, 0.5832], ["Y", "4i", 0.4995, 0, 0.242], ["Ge", "2a", 0, 0, 0], ["Ge", "4i", 0.3343, 0, 0.668], ["Se", "2c", 0, 0, 0.5], ["S", "4i", 0.3326, 0, 0.166]]}}, "values": {"formation_energy_eV_per_atom": -1.667, "energy_above_hull_meV_per_atom": 34, "cohesive_energy_eV_per_atom": 5.4, "band_gap_eV": 0.0, "states_at_fermi_level_per_eV_per_atom": 0.16, "unenhanced_sommerfeld_coefficient_mJ_per_K2_per_mol_of_atoms": 0.37, "density_g_per_cm3": 5.13, "volume_Å3_per_atom": 24.12, "magnetic_order": "none", "dimensions_of_bonding": 3, "is_polar": false, "nearest_neighbours_Å": {"Y–Ge": 2.84, "Y–S": 2.89, "Y–Se": 2.94}, "neighbours": {"Y1": "3 Ge (2 at 2.87 and 1 at 2.88 Å) and 3 S (1 at 2.89 and 2 at 2.90 Å)", "Y2": "3 Ge (1 at 2.84 and 2 at 2.88 Å), 2 S at 2.91 Å and 1 Se at 2.95 Å", "Y3": "3 Ge (2 at 2.84 and 1 at 2.87 Å), 1 S at 2.91 Å and 2 Se at 2.94 Å", "Ge1 and Ge2": "6 Y at 2.84 to 2.88 Å [octahedron]", "Se": "6 Y (4 at 2.94 and 2 at 2.95 Å) [SeY₆ octahedron]", "S": "6 Y (1 at 2.89, 2 at 2.90 and 3 at 2.91 Å) [SY₆ octahedron]"}, "shortest_distances_of_other_pairs_Å": {"Y–Y": 3.95}, "lowest_mixture_of_other_formulas": [{"formula": "Y2GeS", "space_group": "I4_1/amd", "share_of_atoms": 0.667, "formation_energy_eV_per_atom": -1.729, "structure_is_from": "Alexandria"}, {"formula": "Y2GeSe", "space_group": "I4_1/amd", "share_of_atoms": 0.333, "formation_energy_eV_per_atom": -1.643, "structure_is_by_analogy": true}], "energy_above_that_mixture_meV_per_atom": 34}, "notes_on_the_results": {"notes": ["Through its 3 S, Y1 shares edges with 3 Y, and corners with 9 Y (Y–S–Y 88 to 179°). Through its 1 Se and 2 S, Y2 shares edges with 3 Y, and corners with 9 Y (Y–S/Se–Y 88 to 180°). Through its 2 Se and 1 S, Y3 shares edges with 3 Y, and corners with 9 Y (Y–S/Se–Y 88 to 180°). That count leaves out Ge.", "No lower state came from starting with parallel spins."]}, "run_times": {"relaxation_and_ground_state": ["The learned potential PET-MAD, first guess at the structure, which DFT may not use (12 atoms): 12 s on 4 vCPUs (Intel Xeon).", "r²SCAN single point, 2 runs (12 atoms): 14 s (36 k-points, spin-polarised) and 19 s (135 k-points, light settings) on 4 vCPUs (AMD EPYC).", "r²SCAN single point, 3 runs (12 atoms): from 9 s (135 k-points, spin-polarised, light settings) to 12 s (288 k-points) on 16 vCPUs (AMD EPYC), summing to 31 s.", "r²SCAN relaxation (12 atoms, 135 k-points, 5 steps): 15 s on 16 vCPUs (AMD EPYC).", "r²SCAN single point with band energies (12 atoms, 160 k-points, bands at 225 k-points): 15 s on 16 vCPUs (AMD EPYC).", "Together these used 19 vCPU-minutes."]}}